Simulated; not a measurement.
{"formula": "Y2CoPt4Ge3", "space_group": "P-4m2", "property": "orbital make-up of the electronic states", "method": {"name": "r²SCAN, with Löwdin's projections of the states", "program": "our DFT code", "known_error": "In our tests on 61 crystals, our DFT code and VASP agreed within 0.05 eV on a centre and 1 point on a share nine times in ten, but another choice of orbitals often changes a share by 10 to 60% of itself, and typically moves a centre by 0.1 eV, or by 0.3 for an early metal's d and 0.7 for a metal's p."}, "notes": ["Our DFT code projects the states on free atoms' orbitals, made orthogonal by Löwdin's method, and our own script averages over energy, so counts and shares are approximate.", "A shell's centre is the mean energy of the middle 80% of its filled states, over all its element's atoms, and its marks are the means around their 10% and 90% points. Its count includes its share of the bonds, so a formally empty shell has one too.", "Energies are from the Fermi level, and states are counted down to −12 eV, or −17 for Y 4d, Ge 4s and Ge 4p. A shell may have gaps between its marks, so its centre is a mean and needn't be a level. Weight in a distant band can pull a mark far out, and the centre too.", "Densities of states are of both spins, and are converged to about 5%, except beside narrow peaks and in dips. Those at the Fermi level are averaged over about 0.1 eV, so beside a steep edge they take in its tail.", "The rest of the states lies in shells that aren't named, such as most elements' outer s, or in no orbital, as between the atoms. Most metals' empty p shells aren't projected on, so their neighbours' counts and shares take in part of that weight.", "The d shell of Y is wide enough to take in part of the neighbours' states, so its weight in the filled states and at the Fermi level can be too high.", "These states are calculated without spin–orbit coupling, which would split Pt 5d.", "The remaining notes are on the crystal's structure and ground state.", "r²SCAN puts the magnetic metals Cr, Fe and Co too low in energy beside many of their compounds, so one that has been made can seem unstable, most of all where that element is among its competing phases.", "r²SCAN can give a metal moments that are too large, or that the real one lacks, and can choose the wrong order."], "caution": "The crystal's structure or ground state is in some doubt; see the notes after the results.", "structure": {"cell": {"a": 4.2, "c": 10.251}, "sites": [["Y", "2g", 0, 0.5, 0.2436], ["Co", "1a", 0, 0, 0], ["Pt", "1c", 0.5, 0.5, 0.5], ["Pt", "1d", 0, 0, 0.5], ["Pt", "2g", 0, 0.5, 0.8686], ["Ge", "1b", 0.5, 0.5, 0], ["Ge", "2g", 0, 0.5, 0.6352]], "relaxed_in": "r²SCAN", "starting_structure": "a calculated one from the Alexandria database"}, "values": {"filled_shells": {"Y 4d": {"electrons_per_atom": 2.0, "centre_eV": -2.81, "lower_mark_eV": -7.7, "upper_mark_eV": -0.4}, "Co 3d": {"electrons_per_atom": 7.6, "centre_eV": -2.92, "lower_mark_eV": -5.0, "upper_mark_eV": -1.0}, "Pt 5d": {"electrons_per_atom": 9.0, "centre_eV": -4.12, "lower_mark_eV": -5.9, "upper_mark_eV": -2.0}, "Ge 4s": {"electrons_per_atom": 1.4, "centre_eV": -9.74, "lower_mark_eV": -11.1, "upper_mark_eV": -3.3}, "Ge 4p": {"electrons_per_atom": 3.0, "centre_eV": -4.17, "lower_mark_eV": -6.7, "upper_mark_eV": -0.7}}, "states_at_the_fermi_level_per_eV_per_atom": 0.53, "mean_states_per_eV_per_atom_in_ranges_from_the_fermi_level": {"−1.5 to 0 eV": 0.53, "−0.3 to 0 eV": 0.56, "0 to 0.3 eV": 0.49, "0 to 1.5 eV": 0.51}, "shares_at_the_fermi_level_percent": {"Pt 5d": 33, "Y 4d": 23, "Ge 4p": 20, "Co 3d": 11, "Ge 4s": 2, "the rest": 12}, "states_at_the_fermi_level_per_eV_per_atom_of_its_element": {"Y 4d": 0.61, "Co 3d": 0.56, "Pt 5d": 0.44, "Ge 4s": 0.03, "Ge 4p": 0.35}}, "ground_state": {"method": "r²SCAN", "program": "our DFT code", "energy_above_hull_meV_per_atom": 50, "magnetic_order": "ferromagnetic", "kind_of_order_is_decided_in_this_method": false}, "notes_on_the_results": {"notes": ["Within 1.5 eV of the Fermi level the density of states, per eV and atom and averaged over about 0.1 eV, is highest (0.70) at +1.05 eV. Within 1.5 eV of the Fermi level it is lowest (0.39) at +1.45 eV.", "The remaining notes are on the crystal's structure and ground state.", "The magnetic order is undecided, since the lowest states are too close to rank with confidence."]}, "run_times": {"this_property": ["Our DFT code, r²SCAN single point with density of states (10 atoms, 324 k-points, 1,792-point k-mesh for the density of states, spin-polarised): 3.7 min on 16 vCPUs (Intel Xeon)."]}}